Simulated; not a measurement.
{"formula": "BaCu4As2", "space_group": "R-3m", "property": "phonon-limited electrical resistivity", "method": {"name": "An attempt at harmonic phonons and their coupling to the electrons by linear response in r²SCAN, without spin–orbit coupling", "program": "dft", "known_error": "In our tests, several metals that have been made had an imaginary phonon in PBEsol, and of the 48 that didn't, three had one in r²SCAN."}, "notes": ["The remaining notes are on the crystal's structure and ground state.", "A real form can lie above another if it is made at high pressure or temperature. DFT can also misrank two forms, as r²SCAN puts rutile above anatase, and hcp Co above bcc."], "caution": "The crystal's structure or ground state is in some doubt; see the notes after the results.", "values": {"resistivity_300K_microohm_cm": null}, "structure": {"cell": {"a": 4.189, "c": 24.705}, "sites": [["Ba", "3a", 0, 0, 0], ["Cu", "6c", 0, 0, 0.1445], ["Cu", "6c", 0, 0, 0.4442], ["As", "6c", 0, 0, 0.2428]], "relaxed_in": "r²SCAN", "starting_structure": "a measured one from the Crystallography Open Database"}, "ground_state": {"method": "r²SCAN", "program": "dft", "energy_above_hull_meV_per_atom": 47, "magnetic_order": "none"}, "notes_on_the_results": {"notes": ["No value is given. In r²SCAN it has an imaginary harmonic phonon, of 5.3i meV at q = (0, 0.5, 1) in the reciprocal axes of the cell that is given. The crystal may distort, or be held by its atoms' own motion, or the functional may be wrong. In that phonon, Cu has 86% of the atoms' mean square displacement and As 14%. That displacement is 100% in the plane of a and b. Of the mean square motion between Cu and its nearest neighbours (Cu and As), 2% is along the bonds and the rest across them.", "The remaining notes are on the crystal's structure and ground state.", "Another structure of this formula, one from Alexandria in space group Cmmm, lies 29 meV per atom below the crystal."]}, "run_times": {"this_property": ["r²SCAN single point, 2 runs (7 atoms): 8 s (100 k-points) and 28 s (722 k-points) on 4 vCPUs.", "r²SCAN relaxation (7 atoms, 392 k-points, 3 steps): 15 s on 4 vCPUs (Intel Xeon 6975P-C).", "r²SCAN DFPT electron–phonon coupling with its ground state, Boltzmann resistivity and Eliashberg equations, stopped early after an imaginary phonon (7 atoms, 432 k-points, 16-point q-mesh): 2.9 min on 60 vCPUs (Intel Xeon).", "Together these used 2.9 vCPU-hours."]}}